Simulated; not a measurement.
{"formula": "TiS2", "space_group": "Fd-3m", "property": "plasma frequency and Fermi velocity", "method": {"name": "r²SCAN", "program": "The DFT code and BoltzTraP2 26.3.1", "known_error": "In our tests on 28 metals, its plasma frequencies missed the measured ones by 13% in the median and were mostly too high, most of all in the magnets Fe and FeSn, at 1.7 and 2.6 times the measured."}, "notes": ["The remaining notes are on the crystal's structure and ground state.", "A real form can lie above another if it is made at high pressure or temperature. DFT can also misrank two forms, as r²SCAN puts rutile above anatase, and hcp Co above bcc."], "caution": "Some of these results are doubtful; see the notes after them.", "structure": {"origin_choice": 2, "cell": {"a": 9.813}, "sites": [["Ti", "16c", 0, 0, 0], ["S", "32e", 0.2473, 0.2473, 0.2473]], "relaxed_in": "r²SCAN", "starting_structure": "a calculated one from the Materials Project"}, "values": {"plasma_frequency_eV": null, "rms_fermi_velocity_1e5_m_per_s": null, "resistivity_times_mean_free_path_1e-16_ohm_m2": null}, "ground_state": {"method": "r²SCAN", "program": "dft", "energy_above_hull_meV_per_atom": 17, "magnetic_order": "none"}, "notes_on_the_results": {"notes": ["BoltzTraP2 interpolated the bands from 511 irreducible k-points. The sums over the Fermi surface are at 300 K, without spin–orbit coupling. The plasma frequency is Drude's, unscreened. All electrons are taken to have one mean free path λ, which isn't calculated. Correlations that make electrons heavier are left out. The figures below failed a check, so they are only a guide, and aren't given as values.", "The plasma frequency is 0.39 eV in all directions. The root-mean-square velocity is 2.53 × 10⁵ m/s.", "The resistivity times λ is 847 × 10⁻¹⁶ Ω m² in all directions.", "These figures aren't settled: between the two densest k-meshes that were used, the plasma frequency differs by 8%.", "The remaining notes are on the crystal's structure and ground state.", "The crystal lies 17 meV per atom above another structure of this formula, one from the Materials Project in space group P-3m1.", "The ground state's bands, in r²SCAN, touch or overlap only slightly, and that functional can close a real gap."]}, "run_times": {"this_property": ["r²SCAN single point with band energies, 2 runs (12 atoms, 6×6×6 k-mesh): 5 s (bands at 20 k-points) and 9 s (bands at 45 k-points) on 4 vCPUs (AMD EPYC).", "r²SCAN single point with band energies, 7 runs (12 atoms, 6×6×6 k-mesh): from 5 s (bands at 84 k-points) to 17 s (bands at 511 k-points) on 16 vCPUs (AMD EPYC), summing to 71 s.", "BoltzTraP2, band interpolation and Boltzmann transport, 5 runs (12 atoms, 5 bands): from 3 s (84 irreducible k-points) to 5 s (511 irreducible k-points) on 4 vCPUs (AMD EPYC), summing to 20 s.", "Together these used 21 vCPU-minutes."]}}